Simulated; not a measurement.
{"formula": "Ca6Pd3Cu", "space_group": "P2_1/m", "property": "Bader charges", "method": {"name": "r²SCAN, with Bader's analysis of the density", "program": "our DFT code", "known_error": "In our tests on over 100 crystals, our DFT code's and VASP's mean charges of an element differed by 0.01 e in the median, and by about 0.3 e at most, in perchlorates, where our DFT code's match a calculation with all the electrons."}, "notes": ["Sites are numbered by element in the order of the structure's list, and are given only where an element's atoms differ by 0.05 e or more.", "A Bader charge is not an oxidation state: in a salt it's usually smaller, and in an alloy it also counts how the atoms share the space.", "Our own script averages the atoms' charges, and gives any maximum of the density on a bond between two like atoms of a non-metal or metalloid to those atoms.", "Electrons between the atoms, as in an electride, count as an atom's unless the density has a maximum there."], "values": {"mean_charges_e": {"Ca": 1.26, "Pd": -2.0, "Cu": -1.52}, "charges_of_unlike_sites_e": {"Ca1": 1.2, "Ca2": 1.27, "Ca3": 1.26, "Ca4": 1.28, "Ca5": 1.32, "Ca6": 1.21, "Pd1": -2.11, "Pd2": -1.69, "Pd3": -2.21}, "mean_basin_volumes_Å3": {"Ca": 17.6, "Pd": 43.8, "Cu": 36.1}}, "structure": {"cell": {"a": 10.707, "b": 4.187, "c": 13.086, "beta": 111.33}, "sites": [["Ca", "2e", 0.0189, 0.25, 0.3914], ["Ca", "2e", 0.0687, 0.25, 0.9075], ["Ca", "2e", 0.3921, 0.25, 0.5775], ["Ca", "2e", 0.6559, 0.25, 0.1962], ["Ca", "2e", 0.6597, 0.25, 0.9036], ["Ca", "2e", 0.7519, 0.25, 0.6744], ["Pd", "2e", 0.1573, 0.25, 0.1594], ["Pd", "2e", 0.4056, 0.25, 0.9678], ["Pd", "2e", 0.8033, 0.25, 0.47], ["Cu", "2e", 0.4123, 0.25, 0.2783]], "relaxed_in": "r²SCAN", "starting_structure": "a calculated one from the Alexandria database"}, "ground_state": {"method": "r²SCAN", "program": "our DFT code", "energy_above_hull_meV_per_atom": 87, "magnetic_order": "none"}, "run_times": {"this_property": ["Our DFT code, r²SCAN single point with Bader charges (20 atoms, 168 k-points): 21 s on 16 vCPUs (AMD EPYC)."]}}